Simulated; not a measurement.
{"formula": "NaAg2RhF8", "space_group": "P-1", "property": "refractive index and optical absorption", "method": {"name": "r²SCAN by independent particles, moved to HSE06's gap, without excitons, local fields, phonons or spin–orbit coupling", "program": "dft", "known_error": "Our tests don't cover a spectrum that fails its checks."}, "notes": ["The remaining notes are on the crystal's structure and ground state.", "r²SCAN can choose the wrong magnetic order, or give one to a crystal that really has none."], "caution": "Some of these results are doubtful; see the notes after them.", "structure": {"cell": {"a": 5.002, "b": 5.094, "c": 6.908, "alpha": 89.85, "beta": 89.6, "gamma": 85.41}, "sites": [["Na", "1a", 0, 0, 0], ["Ag", "2i", 0.4989, 0.5003, 0.2504], ["Rh", "1b", 0, 0, 0.5], ["F", "2i", 0.1477, 0.1987, 0.2956], ["F", "2i", 0.148, 0.1994, 0.702], ["F", "2i", 0.3186, 0.745, 0.4999], ["F", "2i", 0.3448, 0.7159, 0.9993]], "relaxed_in": "r²SCAN", "starting_structure": "a calculated one from the Alexandria database"}, "values": {"refractive_index_at_589_nm": null, "onset_of_direct_absorption_at_1_per_μm_eV": null}, "ground_state": {"method": "r²SCAN", "program": "dft", "energy_above_hull_meV_per_atom": 32, "magnetic_order": "antiferromagnetic", "kind_of_order_is_decided_in_this_method": false}, "notes_on_the_results": {"notes": ["The unshifted direct gap is under 0.15 eV. The dipoles grow as one over that gap, and a shift doesn't shrink them, so the absorption near the edge can be far too high. So none of the figures in these notes is given as a value.", "Optical spectrum by independent particles, in the DFT code with r²SCAN, without excitons, local fields, phonons or spin–orbit coupling. Every transition is moved up by 0.62 eV, which makes the least direct gap 0.71 eV, as in HSE06. That is also its band gap, to within 0.02 eV.", "The transition across r²SCAN's least direct gap is forbidden or nearly so: its Kane energy 2|p|²/m is under 0.01 eV. No transition at that point up to 3.0 eV higher has a mean Kane energy of 1 eV. But absorption is strong just above that gap, from transitions at other k-points, so this one doesn't describe the edge, which is given no Kane energy.", "Averaged over polarisations, absorption reaches 1 per μm (10⁴ cm⁻¹) at 0.71 eV, which is at the band gap of 0.70 eV, and 10 per μm at 0.73 eV. At 589 nm (2.10 eV) it is 9.8 per μm.", "The polarisations' onsets lie close together: their spread, from where one reaches 1 per μm to where all do, is 0.02 eV.", "Up to 8 eV, the mean ε₂, smoothed by 0.1 eV, has peaks of 9.9 at 0.8 eV, 15 at 1.2 eV, 4.7 at 4.0 eV and 2.1 at 4.6 eV.", "With the ions held, the mean permittivity is 8.59 in the static limit, for a long-wave index of 2.93 and a birefringence of 1.500. At 589 nm the mean refractive index is 0.94 (0.25 nearly perpendicular to the ab plane, 1.24 at 34° from b and 1.33 at 30° from a), with a birefringence of 1.082. That photon's energy lies above the direct gap, so the index there is the real part of a complex one, and can change fast with the wavelength. The mean index rises by 0.7047 from 656 to 486 nm, for an Abbe number of -0.1, which doesn't count, since the crystal absorbs at or near those wavelengths.", "Sunlight (AM1.5G) offers 60.5 mA/cm² above the band gap of 0.70 eV, of which a film 500 nm thick on a mirror, with no reflection at its front, absorbs 55.0. With only the radiative loss of a perfect absorber with that gap, the film's efficiency would be 21.5%.", "The shift exceeds the gap that it corrects, so the strength of the absorption near the edge is uncertain. In a magnet one shift for all transitions is crude, and those within an ion's own shell, which colour many such crystals, are missing.", "The remaining notes are on the crystal's structure and ground state.", "The crystal's structure is within 0.1 Å of space group P2/m.", "The crystal's relaxation began in space group Cmmm with 12 atoms in the primitive cell, and didn't keep that symmetry.", "The magnetic order is undecided, since the lowest states are too close to rank with confidence.", "Without a U, the gap in r²SCAN of a compound with moments on an open d shell can be several times too narrow.", "The ground state leaves out spin–orbit coupling, which is strong on Rh, and can change or remove the moments, and with them the order and any gap."]}, "run_times": {"this_property": ["HSE06 single point with band energies, 4 runs (24 atoms, 24 k-points, spin-polarised): from 90 s to 2.3 min (both of those: bands at 6 k-points) on 16 vCPUs (Intel Xeon), summing to 7.8 min.", "PBEsol+U single point, 4 runs (24 atoms, 12 k-points, spin-polarised): 18 to 33 s each on 4 vCPUs (Intel Xeon), summing to 96 s.", "PBEsol+U search for the lowest filling of the orbitals (24 atoms, 12 k-points, spin-polarised, light settings): 2.7 min on 4 vCPUs (Intel Xeon).", "PBEsol+U single point (24 atoms, 12 k-points, spin-polarised): 51 s on 4 vCPUs (Intel Xeon).", "r²SCAN single point with independent-particle optics (24 atoms, 256 k-points, 128-point k-mesh for the optics, 204 bands, k·p interpolation between the k-points, spin-polarised): 5.3 min on 16 vCPUs (Intel Xeon).", "r²SCAN single point with independent-particle optics (24 atoms, 256 k-points, 1 k-point for the optics, 38 empty bands, spin-polarised): 2.4 min on 16 vCPUs (Intel Xeon).", "Together these used 4.5 vCPU-hours."]}}